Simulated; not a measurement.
{"material": "amorphous Ge₃₀Si₂₃Sb₉S₃₈", "family": "infrared chalcogenide glasses", "design": {"base": "S", "second": "Ge", "second_percent": 30, "third": "Sb", "third_percent": 9, "fourth": "Si", "fourth_percent": 23}, "nominal_atomic_percent": {"Ge": 30.0, "S": 38.0, "Sb": 9.0, "Si": 23.0}, "method": "One cell of this glass, which learned potentials quenched from the melt and DFT then relaxed. One cell's values scatter about the glass's. The melts were cooled under a load, which was chosen to bring six trial glasses near their measured densities. So fast a quench leaves more disorder than a real glass has, and the composition may really crystallise or unmix. VASP then calculated the cells in r²SCAN+rVV10 at one k-point, without spin. A cell counts as relaxed if no force is over 0.15 eV/Å. A learned potential proposes how the ions follow a strain or a field, and directions in which it slides are pinned. That can leave one cell's modulus a fifth too high. The moduli are Voigt's averages, an upper bound. Neighbours are counted within 0.4 Å of the sum of their covalent radii but not across four-membered rings, and their means are over the atoms. The mean bond length averages each kind of bond's median. The formation energy is from the elements' crystals and molecules, whose runs had their own cutoff and k-meshes, with no correction. The electrons' responses are plain r²SCAN's. The spectrum is of independent electrons on a finer mesh, with the empty bands raised by HSE06's shift. Tauc's line is fitted where α is 100,000 to 400,000 per cm. The index is at 1550 nm, from that spectrum alone. The index leaves out the defects' absorption, below the Tauc gap or under 0.25 eV in r²SCAN. A nearly gapless cell's index can be a fifth from the others'.", "check_against_measurements": {"summary": "Against measurements on chalcogenide films and glasses, this method's mean error, and its root-mean-square error in a change, were: density 3% low and 4% (32 cases, and 1 with no value); Young's modulus 14% low and 20% (32 cases); index 7% high and 11% (18 cases); dielectric constant κ 4% high and 24% (8 cases, and 2 with no value); Tauc gap 22% low and 29% (27 cases). Over amorphous materials of all sorts, they were 1% high and 2% for 50 bond lengths, and 1% high and 13% for 53 coordination numbers. Between like materials the Tauc gap did no better than predicting no change. There were too few cases to judge dielectric constant κ. No formation energy or thermal conductivity was compared.", "properties": {"density": {"bar": "met", "least_change_taken_as_resolved": "10%"}, "Young's modulus": {"bar": "missed, with an error in a change of 20%, against a bar of 13% and 44% for predicting no change", "least_change_taken_as_resolved": "22%"}, "refractive index": {"bar": "missed, with an error in a change of 11%, against a bar of 3.5% and 22% for predicting no change", "least_change_taken_as_resolved": "13%"}, "mean bond length": {"bar": "missed, with an error in a change of 2.7% among films, against a bar of 2% and 22% for predicting no change", "least_change_taken_as_resolved": "4%"}, "mean coordination number": {"bar": "missed, with an error in a change of 13% (15% among films), against a bar of 10% and 69% for predicting no change", "least_change_taken_as_resolved": "17%"}}, "failed": {"Tauc gap, between like materials": "an error in a change of 29%, against a bar of 9% and 24% for predicting no change"}}, "atoms_in_the_cell": {"Ge": 30, "S": 38, "Sb": 8, "Si": 23}, "density_g_per_cm3": 3.319, "youngs_modulus_gpa": 38.026, "mean_coordination": 3.131, "mean_bond_length_angstrom": 2.357, "formation_energy_ev_per_atom": -0.211, "bulk_modulus_gpa": 26.204, "shear_modulus_gpa": 15.112, "failures": [], "structure_from_the_learned_potential": {"cubic_cell_side_angstrom": 13.589, "positions_angstrom": {"Ge": [[2.749, 5.855, 2.441], [8.079, 13.084, 6.776], [4.111, 12.386, 12.766], [10.612, 13.014, 7.309], [11.823, 6.348, 12.596], [3.894, 7.092, 0.56], [4.315, 9.527, 0.228], [0.746, 6.676, 12.464], [5.569, 12.051, 2.602], [2.981, 5.82, 12.276], [2.586, 7.113, 4.614], [4.1, 3.66, 12.492], [6.993, 1.972, 3.637], [12.585, 11.9, 1.085], [3.669, 9.389, 4.524], [3.287, 12.978, 3.108], [2.191, 12.939, 9.077], [0.535, 6.135, 1.259], [11.382, 4.637, 5.293], [9.885, 2.825, 10.075], [0.367, 10.069, 2.028], [6.232, 6.365, 0.552], [4.02, 0.071, 10.585], [3.273, 0.582, 5.31], [2.938, 12.196, 6.839], [5.192, 9.648, 2.597], [4.258, 2.361, 1.016], [11.615, 1.405, 8.424], [0.639, 1.14, 8.364], [1.935, 10.938, 3.71]], "S": [[11.792, 5.014, 10.7], [11.156, 5.536, 7.432], [3.225, 5.679, 6.255], [7.787, 11.921, 13.216], [12.451, 4.413, 0.48], [6.192, 4.892, 2.249], [0.151, 4.967, 5.036], [3.783, 6.306, 10.198], [12.643, 9.527, 12.211], [7.485, 7.056, 4.591], [6.568, 8.157, 11.356], [9.853, 7.912, 9.921], [13.221, 8.057, 8.603], [1.963, 10.112, 0.379], [8.046, 1.47, 10.821], [9.551, 5.876, 2.008], [13.373, 12.945, 12.859], [11.042, 1.992, 11.966], [1.035, 4.721, 8.612], [7.562, 9.519, 8.233], [5.321, 3.084, 8.994], [10.471, 8.818, 6.418], [8.344, 10.237, 4.305], [11.269, 12.054, 3.926], [10.605, 10.801, 0.796], [7.818, 1.754, 7.339], [5.724, 13.18, 9.149], [11.387, 2.406, 6.182], [0.908, 2.891, 11.734], [8.428, 0.235, 4.451], [10.922, 12.051, 10.715], [4.295, 10.394, 6.493], [9.995, 0.633, 1.346], [2.305, 9.624, 10.648], [8.473, 3.633, 4.374], [6.266, 4.766, 12.254], [7.034, 5.996, 8.966], [12.841, 1.677, 3.017]], "Sb": [[2.517, 0.385, 0.716], [8.539, 7.809, 0.889], [6.869, 1.847, 0.925], [4.982, 2.687, 5.26], [0.571, 11.075, 6.026], [0.045, 7.985, 5.045], [3.003, 3.291, 3.171], [12.4, 7.881, 2.445]], "Si": [[7.358, 8.678, 3.142], [1.114, 8.984, 12.297], [11.963, 7.405, 6.991], [12.456, 3.519, 12.028], [3.815, 2.487, 10.373], [12.842, 11.517, 11.418], [11.695, 13.564, 2.462], [1.43, 1.932, 6.194], [7.837, 12.07, 3.282], [5.811, 6.25, 10.69], [13.008, 1.39, 5.146], [6.068, 12.979, 0.435], [12.274, 12.814, 5.647], [9.103, 12.245, 1.258], [1.559, 2.9, 9.658], [9.701, 9.392, 8.36], [7.759, 7.9, 9.597], [6.768, 1.46, 9.152], [13.153, 10.185, 8.303], [11.063, 11.204, 8.735], [7.952, 5.386, 3.31], [0.956, 11.119, 9.883], [1.546, 4.321, 6.54]]}}, "structure_relaxed_by_dft": {"cubic_cell_side_angstrom": 13.591, "positions_angstrom": {"Ge": [[2.663, 5.748, 2.532], [8.046, 13.077, 6.77], [4.13, 12.335, 12.752], [10.592, 13.056, 7.324], [11.779, 6.381, 12.608], [3.779, 7.033, 0.668], [4.372, 9.389, 0.278], [0.731, 6.642, 12.529], [5.552, 12.038, 2.623], [2.974, 5.788, 12.32], [2.413, 7.069, 4.648], [4.119, 3.651, 12.487], [7.019, 1.971, 3.644], [12.622, 11.902, 1.078], [3.598, 9.334, 4.571], [3.285, 12.99, 3.157], [2.236, 12.92, 9.153], [0.483, 5.998, 1.292], [11.461, 4.675, 5.25], [9.801, 2.898, 10.072], [0.4, 10.038, 2.001], [6.125, 6.333, 0.603], [4.013, 0.128, 10.66], [3.352, 0.618, 5.362], [3.14, 12.268, 6.932], [5.168, 9.616, 2.672], [4.286, 2.36, 1.002], [11.593, 1.483, 8.44], [0.617, 1.077, 8.45], [1.908, 10.931, 3.75]], "S": [[11.718, 5.027, 10.714], [11.29, 5.541, 7.409], [3.15, 5.719, 6.332], [7.8, 11.961, 13.212], [12.329, 4.394, 0.502], [6.13, 4.898, 2.33], [0.221, 4.689, 4.962], [3.756, 6.324, 10.231], [12.692, 9.502, 12.243], [7.555, 7.071, 4.587], [6.547, 8.235, 11.31], [9.874, 7.903, 9.898], [13.325, 8.085, 8.455], [2.035, 10.181, 0.358], [7.902, 1.594, 10.813], [9.48, 5.827, 1.893], [13.384, 12.941, 12.831], [10.991, 1.991, 11.939], [0.966, 4.674, 8.638], [7.629, 9.563, 8.216], [5.194, 3.068, 8.876], [10.471, 8.806, 6.375], [8.421, 10.25, 4.227], [11.304, 12.073, 3.937], [10.628, 10.833, 0.761], [7.789, 1.755, 7.317], [5.685, 13.177, 9.182], [11.337, 2.424, 6.16], [0.867, 2.969, 11.785], [8.449, 0.239, 4.451], [11.049, 12.06, 10.615], [4.22, 10.279, 6.584], [10.055, 0.657, 1.363], [2.308, 9.468, 10.617], [8.533, 3.624, 4.334], [6.258, 4.831, 12.26], [6.999, 6.044, 8.956], [12.934, 1.661, 3.027]], "Sb": [[2.582, 0.368, 0.707], [8.43, 7.772, 0.845], [6.894, 1.834, 0.942], [4.996, 2.764, 5.248], [0.709, 11.424, 6.072], [13.561, 8.144, 4.921], [2.986, 3.196, 3.169], [12.408, 7.851, 2.36]], "Si": [[7.353, 8.685, 3.16], [1.166, 8.957, 12.348], [12.022, 7.415, 6.868], [12.389, 3.531, 12.039], [3.787, 2.506, 10.362], [12.913, 11.469, 11.409], [11.748, 13.576, 2.478], [1.466, 1.876, 6.293], [7.852, 12.089, 3.245], [5.793, 6.322, 10.684], [13.019, 1.467, 5.18], [6.056, 12.979, 0.439], [12.246, 12.922, 5.656], [9.135, 12.287, 1.234], [1.509, 2.887, 9.714], [9.762, 9.367, 8.326], [7.773, 7.94, 9.583], [6.68, 1.482, 9.107], [13.273, 10.207, 8.192], [11.151, 11.184, 8.647], [7.956, 5.377, 3.298], [1.031, 11.04, 9.892], [1.537, 4.269, 6.584]]}}, "run_times": ["melt and quench on a learned NEP in LAMMPS, and an anneal on PET-MAD-S 1.6, 6 runs (99 to 101 atoms): 1,192 to 1,238 s each on 4 vCPUs (AMD EPYC).", "r²SCAN+rVV10 relaxation in VASP, 6 runs (99 to 101 atoms): 529 to 1,491 s each on 16 vCPUs (AMD EPYC, Intel Xeon).", "r²SCAN response to a field in VASP, 4 runs (99 to 101 atoms): 1,945 to 5,938 s each on 16 vCPUs (AMD EPYC, Intel Xeon).", "r²SCAN+rVV10 force constants in VASP, 4 runs (99 to 101 atoms): 496 to 627 s each on 16 vCPUs (AMD EPYC).", "r²SCAN+rVV10 elastic constants in VASP, 6 runs (99 to 101 atoms): 701 to 1,365 s each on 16 vCPUs (AMD EPYC, Intel Xeon).", "HSE06 levels in VASP, 4 runs (99 to 101 atoms): 128 to 211 s each on 16 vCPUs (AMD EPYC).", "r²SCAN optical spectrum in VASP, 4 runs (99 to 101 atoms): 410 to 617 s each on 16 vCPUs (AMD EPYC, Intel Xeon)."]}